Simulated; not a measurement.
{"formula": "CaMgCu10", "space_group": "Pmmm", "property": "electric field gradients and quadrupole couplings", "method": {"name": "r²SCAN", "program": "dft", "known_error": "In our tests on 74 crystals, 83 quadrupole couplings of various elements lay typically 10% from the measured ones, and within 25% four times in five, though small ones can be far off."}, "notes": ["The gradients are for atoms at rest. Vzz is the tensor's principal value of largest size. A coupling is the size of eQVzz/h, for the isotope's tabulated quadrupole moment Q (Stone, IAEA, INDC(NDS)-0833, 2021). A site's number counts its element's sites in the structure's order."], "caution": "Some of these results are doubtful; see the notes after them.", "values": {"sites": {"Ca": {"Vzz_1e21_V_per_m2": 2.47, "asymmetry": 0.03, "isotope": "43Ca", "quadrupole_coupling_size_MHz": 2.43, "highest_NQR_line_MHz": 0.521}, "Mg": {"Vzz_1e21_V_per_m2": 1.69, "asymmetry": 0.02, "isotope": "25Mg", "quadrupole_coupling_size_MHz": 8.12, "highest_NQR_line_MHz": 2.44}, "Cu1": {"Vzz_1e21_V_per_m2": -4.24, "asymmetry": 0.97, "isotope": "63Cu", "quadrupole_coupling_size_MHz": 22.6, "highest_NQR_line_MHz": 12.9}, "Cu2": {"Vzz_1e21_V_per_m2": -5.73, "asymmetry": 0.96, "Vzz_axis": "along c", "isotope": "63Cu", "quadrupole_coupling_size_MHz": 30.5, "highest_NQR_line_MHz": 17.4}, "Cu3": {"Vzz_1e21_V_per_m2": -4.29, "asymmetry": 0.28, "Vzz_axis": "along a", "isotope": "63Cu", "quadrupole_coupling_size_MHz": 22.8, "highest_NQR_line_MHz": 11.6}, "Cu4": {"Vzz_1e21_V_per_m2": -4.61, "asymmetry": 0.12, "Vzz_axis": "along a", "isotope": "63Cu", "quadrupole_coupling_size_MHz": 24.5, "highest_NQR_line_MHz": 12.3}, "Cu5": {"Vzz_1e21_V_per_m2": -5.05, "asymmetry": 0.95, "Vzz_axis": "at 30° to its shortest bond (to Cu)", "isotope": "63Cu", "quadrupole_coupling_size_MHz": 26.9, "highest_NQR_line_MHz": 15.3}}}, "structure": {"cell": {"a": 4.031, "b": 4.93, "c": 8.539}, "sites": [["Ca", "1a", 0, 0, 0], ["Mg", "1g", 0, 0.5, 0.5], ["Cu", "1d", 0.5, 0, 0.5], ["Cu", "1f", 0.5, 0.5, 0], ["Cu", "2q", 0, 0, 0.3429], ["Cu", "2r", 0, 0.5, 0.1796], ["Cu", "4v", 0.5, 0.2519, 0.2552]], "relaxed_in": "r²SCAN", "starting_structure": "a calculated one from the Alexandria database"}, "ground_state": {"method": "r²SCAN", "program": "dft", "energy_above_hull_meV_per_atom": 28, "magnetic_order": "none"}, "notes_on_the_results": {"notes": ["By Löwdin's projections, Cu2's d orbitals hold 9.79 electrons, and dxy + dx²−y² − (dxz + dyz)/2 − dz² is +0.02, with z along the axis of Vzz; Cu4's d orbitals hold 9.80 electrons, and dxy + dx²−y² − (dxz + dyz)/2 − dz² is +0.02, with z along the axis of Vzz; Cu5's d orbitals hold 9.80 electrons, and dxy + dx²−y² − (dxz + dyz)/2 − dz² is +0.02, with z along the axis of Vzz. These counts move charge from anions to cations, so they compare only between sites with like neighbours, and to about 0.03 electron. A positive imbalance makes Vzz more positive, but uneven p orbitals, which aren't counted, often outweigh it.", "At Ca and Mg, a coarser mesh of k-points may change the gradient by up to a quarter, or by 0.04 × 10²¹ V/m² where it is small.", "Where the asymmetry is near 1, Vzz's sign and axis say little."]}, "run_times": {"this_property": ["r²SCAN single point with electric field gradients (12 atoms, 1,144 k-points): 15 s on 16 vCPUs (AMD EPYC).", "r²SCAN single point with electric field gradients (12 atoms, 504 k-points): 39 s on 4 vCPUs (AMD EPYC).", "r²SCAN single point (12 atoms, 504 k-points): 59 s on 4 vCPUs (AMD EPYC).", "Together these used 11 vCPU-minutes."]}}